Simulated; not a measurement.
{"series": "A molecule breaks one of its bonds on a bare surface (the surface: bare Cu(100))", "what_changes": "the etchant", "about": "These values are gathered from the members' own records, and the series may have further members that aren't given here. A pair of members is compared in the methods that have both. The methods disagree on it if two put it in opposite orders, each by more than any stated margin, and it's otherwise too close to tell if one is within that margin. Signs are counted likewise. A percentage is null where the mean size is within the margin. Agreement between methods doesn't show that they're right.", "quantities": [{"quantity": "the barrier from the lowest earlier minimum on the surface to the saddle, in eV", "methods_and_checks": ["Plane-wave PAW DFT on slabs in the DFT code, with no zero-point terms. A learned potential proposed the structures, r²SCAN+rVV10 converged them, and any other method is a single point on those. This sort of step hasn't been checked against measurements. Where 17 saddles from the same search were set against experiments, mostly for small molecules on silicon and metals, r²SCAN+rVV10's energy from the gas was off by 0.38 eV on average (70% of their mean size), and too low in 16. In a related check of 14 measured bonds of H, O, Cl and I atoms to metals, r²SCAN+rVV10 overbound by a mean 12% (28% in the four with a halogen), where RPBE erred by 5%. RPBE has no dispersion term, so can put a state that dispersion binds, as it does a large adsorbed molecule, far too high. The methods' agreement is therefore also counted without it."], "members": [{"member": "CCl₄", "note": "A path with no barrier was found. "}, {"member": "CF₄", "r²SCAN+rVV10": 1.67, "rev-vdW-DF2": 1.62, "RPBE": 1.76}, {"member": "CHF₃", "r²SCAN+rVV10": 1.53, "rev-vdW-DF2": 1.55, "RPBE": 1.69}, {"member": "CH₃Cl", "r²SCAN+rVV10": 0.61, "rev-vdW-DF2": 0.65, "RPBE": 0.71}, {"member": "CH₃F", "r²SCAN+rVV10": 1.13, "rev-vdW-DF2": 1.17, "RPBE": 1.28}, {"member": "Cl₂", "note": "A path with no barrier was found."}, {"member": "HBr", "note": "A path with no barrier was found."}, {"member": "HCl", "note": "Its own record lists a doubt.", "r²SCAN+rVV10": 0.04, "rev-vdW-DF2": 0.09, "RPBE": 0.2}, {"member": "HF", "r²SCAN+rVV10": 0.46, "rev-vdW-DF2": 0.56, "RPBE": 0.78}, {"member": "NF₃", "r²SCAN+rVV10": 0.15, "rev-vdW-DF2": 0.13, "RPBE": 0.25}, {"member": "SF₆", "note": "Its own record lists a doubt. Its path leads to 2 F (each on 2 Cu) + SF₄ (on 1 Cu), in a form 1.45 eV above the lowest product found in r²SCAN+rVV10 (one with other fragments). The barrier to that one wasn't calculated.", "r²SCAN+rVV10": 0.35, "rev-vdW-DF2": 0.15, "RPBE": 0.38}, {"member": "XeF₂", "note": "A path with no barrier was found."}], "agreement": {"margin": 0.03, "all methods but RPBE": {"on_each_member's_sign": {"agree": 8, "disagree": 0}, "on_each_pair's_order": {"agree": 27, "disagree": 0, "too_close_to_tell": 1}}, "all methods": {"on_each_member's_sign": {"agree": 8, "disagree": 0}, "on_each_pair's_order": {"agree": 26, "disagree": 1, "too_close_to_tell": 1}}, "rev-vdW-DF2 against r²SCAN+rVV10": {"on_each_member's_sign": {"agree": 8, "disagree": 0}, "on_each_pair's_order": {"agree": 27, "disagree": 0, "too_close_to_tell": 1}, "mean_difference": -0.0025, "mean_absolute_difference_as_percent_of_the_mean_size": 8.8, "mean_absolute_difference_in_changes_between_members_as_percent_of_their_mean_size": 13.5}, "RPBE against r²SCAN+rVV10": {"on_each_member's_sign": {"agree": 8, "disagree": 0}, "on_each_pair's_order": {"agree": 27, "disagree": 1}, "mean_difference": 0.139, "mean_absolute_difference_as_percent_of_the_mean_size": 18.7, "mean_absolute_difference_in_changes_between_members_as_percent_of_their_mean_size": 12.5}}}, {"quantity": "the largest rise on the whole way from the reactants to the products, any desorption included, in eV", "methods_and_checks": ["Plane-wave PAW DFT on slabs in the DFT code, with no zero-point terms. A learned potential proposed the structures, r²SCAN+rVV10 converged them, and any other method is a single point on those. This sort of step hasn't been checked against measurements. Where 17 saddles from the same search were set against experiments, mostly for small molecules on silicon and metals, r²SCAN+rVV10's energy from the gas was off by 0.38 eV on average (70% of their mean size), and too low in 16. In a related check of 14 measured bonds of H, O, Cl and I atoms to metals, r²SCAN+rVV10 overbound by a mean 12% (28% in the four with a halogen), where RPBE erred by 5%. RPBE has no dispersion term, so can put a state that dispersion binds, as it does a large adsorbed molecule, far too high. The methods' agreement is therefore also counted without it."], "members": [{"member": "CCl₄", "note": "No saddle was found. ", "r²SCAN+rVV10": 0.0}, {"member": "CF₄", "r²SCAN+rVV10": 1.67, "rev-vdW-DF2": 1.62, "RPBE": 1.93}, {"member": "CHF₃", "r²SCAN+rVV10": 1.53, "rev-vdW-DF2": 1.55, "RPBE": 1.89}, {"member": "CH₃Cl", "r²SCAN+rVV10": 0.61, "rev-vdW-DF2": 0.65, "RPBE": 0.91}, {"member": "CH₃F", "r²SCAN+rVV10": 1.13, "rev-vdW-DF2": 1.17, "RPBE": 1.47}, {"member": "Cl₂", "note": "No saddle was found.", "r²SCAN+rVV10": 0.0}, {"member": "HBr", "note": "No saddle was found.", "r²SCAN+rVV10": 0.0}, {"member": "HCl", "note": "Its own record lists a doubt.", "r²SCAN+rVV10": 0.04, "rev-vdW-DF2": 0.09, "RPBE": 0.36}, {"member": "HF", "r²SCAN+rVV10": 0.46, "rev-vdW-DF2": 0.56, "RPBE": 0.81}, {"member": "NF₃", "r²SCAN+rVV10": 0.15, "rev-vdW-DF2": 0.13, "RPBE": 0.61}, {"member": "SF₆", "note": "Its own record lists a doubt. Its path leads to 2 F (each on 2 Cu) + SF₄ (on 1 Cu), in a form 1.45 eV above the lowest product found in r²SCAN+rVV10 (one with other fragments). The barrier to that one wasn't calculated.", "r²SCAN+rVV10": 0.35, "rev-vdW-DF2": 0.15, "RPBE": 0.57}, {"member": "XeF₂", "note": "No saddle was found.", "r²SCAN+rVV10": 0.0}], "agreement": {"margin": 0.03, "all methods but RPBE": {"on_each_member's_sign": {"agree": 8, "disagree": 0}, "on_each_pair's_order": {"agree": 27, "disagree": 0, "too_close_to_tell": 1}}, "all methods": {"on_each_member's_sign": {"agree": 8, "disagree": 0}, "on_each_pair's_order": {"agree": 27, "disagree": 1}}, "rev-vdW-DF2 against r²SCAN+rVV10": {"on_each_member's_sign": {"agree": 8, "disagree": 0}, "on_each_pair's_order": {"agree": 27, "disagree": 0, "too_close_to_tell": 1}, "mean_difference": -0.0025, "mean_absolute_difference_as_percent_of_the_mean_size": 8.8, "mean_absolute_difference_in_changes_between_members_as_percent_of_their_mean_size": 13.5}, "RPBE against r²SCAN+rVV10": {"on_each_member's_sign": {"agree": 8, "disagree": 0}, "on_each_pair's_order": {"agree": 27, "disagree": 1}, "mean_difference": 0.326, "mean_absolute_difference_as_percent_of_the_mean_size": 43.9, "mean_absolute_difference_in_changes_between_members_as_percent_of_their_mean_size": 11.3}}}, {"quantity": "the saddle's energy from the gas, in eV", "methods_and_checks": ["Plane-wave PAW DFT on slabs in the DFT code, with no zero-point terms. A learned potential proposed the structures, r²SCAN+rVV10 converged them, and any other method is a single point on those. This sort of step hasn't been checked against measurements. Where 17 saddles from the same search were set against experiments, mostly for small molecules on silicon and metals, r²SCAN+rVV10's energy from the gas was off by 0.38 eV on average (70% of their mean size), and too low in 16. In a related check of 14 measured bonds of H, O, Cl and I atoms to metals, r²SCAN+rVV10 overbound by a mean 12% (28% in the four with a halogen), where RPBE erred by 5%. RPBE has no dispersion term, so can put a state that dispersion binds, as it does a large adsorbed molecule, far too high. The methods' agreement is therefore also counted without it."], "members": [{"member": "CCl₄", "note": "A path with no barrier was found. "}, {"member": "CF₄", "r²SCAN+rVV10": 1.45, "rev-vdW-DF2": 1.51, "RPBE": 1.93}, {"member": "CHF₃", "r²SCAN+rVV10": 1.29, "rev-vdW-DF2": 1.42, "RPBE": 1.89}, {"member": "CH₃Cl", "r²SCAN+rVV10": 0.09, "rev-vdW-DF2": 0.29, "RPBE": 0.91}, {"member": "CH₃F", "r²SCAN+rVV10": 0.82, "rev-vdW-DF2": 0.99, "RPBE": 1.47}, {"member": "Cl₂", "note": "A path with no barrier was found."}, {"member": "HBr", "note": "A path with no barrier was found."}, {"member": "HCl", "note": "Its own record lists a doubt.", "r²SCAN+rVV10": -0.26, "rev-vdW-DF2": -0.11, "RPBE": 0.36}, {"member": "HF", "r²SCAN+rVV10": 0.21, "rev-vdW-DF2": 0.41, "RPBE": 0.81}, {"member": "NF₃", "r²SCAN+rVV10": -0.13, "rev-vdW-DF2": 0.02, "RPBE": 0.61}, {"member": "SF₆", "note": "Its own record lists a doubt. Its path leads to 2 F (each on 2 Cu) + SF₄ (on 1 Cu), in a form 1.45 eV above the lowest product found in r²SCAN+rVV10 (one with other fragments). The barrier to that one wasn't calculated.", "r²SCAN+rVV10": 0.09, "rev-vdW-DF2": -0.02, "RPBE": 0.57}, {"member": "XeF₂", "note": "A path with no barrier was found."}], "agreement": {"margin": 0.03, "all methods but RPBE": {"on_each_member's_sign": {"agree": 6, "disagree": 0, "too_close_to_tell": 2}, "on_each_pair's_order": {"agree": 26, "disagree": 1, "too_close_to_tell": 1}}, "all methods": {"on_each_member's_sign": {"agree": 5, "disagree": 2, "too_close_to_tell": 1}, "on_each_pair's_order": {"agree": 25, "disagree": 2, "too_close_to_tell": 1}}, "rev-vdW-DF2 against r²SCAN+rVV10": {"on_each_member's_sign": {"agree": 6, "disagree": 0, "too_close_to_tell": 2}, "on_each_pair's_order": {"agree": 26, "disagree": 1, "too_close_to_tell": 1}, "mean_difference": 0.119, "mean_absolute_difference_as_percent_of_the_mean_size": 27.0, "mean_absolute_difference_in_changes_between_members_as_percent_of_their_mean_size": 14.0}, "RPBE against r²SCAN+rVV10": {"on_each_member's_sign": {"agree": 6, "disagree": 2}, "on_each_pair's_order": {"agree": 25, "disagree": 2, "too_close_to_tell": 1}, "mean_difference": 0.624, "mean_absolute_difference_as_percent_of_the_mean_size": 115.0, "mean_absolute_difference_in_changes_between_members_as_percent_of_their_mean_size": 18.0}}}, {"quantity": "the reaction energy, in eV", "methods_and_checks": ["Plane-wave PAW DFT on slabs in the DFT code, with no zero-point terms. A learned potential proposed the structures, r²SCAN+rVV10 converged them, and any other method is a single point on those. This sort of step hasn't been checked against measurements. Where 17 saddles from the same search were set against experiments, mostly for small molecules on silicon and metals, r²SCAN+rVV10's energy from the gas was off by 0.38 eV on average (70% of their mean size), and too low in 16. In a related check of 14 measured bonds of H, O, Cl and I atoms to metals, r²SCAN+rVV10 overbound by a mean 12% (28% in the four with a halogen), where RPBE erred by 5%. RPBE has no dispersion term, so can put a state that dispersion binds, as it does a large adsorbed molecule, far too high. The methods' agreement is therefore also counted without it. A member's note names its product. In a plain one just one of the gas's bonds has parted, no halogen has taken the site of one of the surface's anions, and no two of those have bonded. A product that has reacted further can lie far lower, and so doesn't compare with plain ones."], "members": [{"member": "CCl₄", "note": "Its path ends as CCl₃ (on 4 Cu) + Cl (on 4 Cu), where the CCl₃ is held only through its Cl, with no bond from its C to the surface. It's to the lowest product found, which is at another bond or site than the path. The path's own is -2.17 eV in r²SCAN+rVV10. The lowest product found with no other bond of the gas parted is CCl₃ (on 3 Cu) + Cl (on 4 Cu).", "r²SCAN+rVV10": -3.18, "rev-vdW-DF2": -2.44, "RPBE": -1.12}, {"member": "CF₄", "note": "Its path ends as CF₃ (on 1 Cu) + F (on 2 Cu).", "r²SCAN+rVV10": -0.52, "rev-vdW-DF2": -0.11, "RPBE": 0.63}, {"member": "CHF₃", "note": "Its path ends as CHF₂ (on 1 Cu) + F (on 3 Cu). It's to the lowest product found, which is at another bond or site than the path. The path's own is -0.30 eV in r²SCAN+rVV10. The lowest product found with no other bond of the gas parted is CHF₂ (on 2 Cu) + F (on 2 Cu).", "r²SCAN+rVV10": -0.38, "rev-vdW-DF2": 0.06, "RPBE": 0.8}, {"member": "CH₃Cl", "note": "Its path ends as CH₃ (on 2 Cu) + Cl (on 4 Cu).", "r²SCAN+rVV10": -1.91, "rev-vdW-DF2": -1.36, "RPBE": -0.53}, {"member": "CH₃F", "note": "Its path ends as CH₃ (on 2 Cu) + F (on 2 Cu).", "r²SCAN+rVV10": -1.14, "rev-vdW-DF2": -0.64, "RPBE": 0.02}, {"member": "Cl₂", "note": "Its path ends as 2 Cl (each on 4 Cu).", "r²SCAN+rVV10": -5.07, "rev-vdW-DF2": -4.27, "RPBE": -3.41}, {"member": "HBr", "note": "Its path ends as Br (on 4 Cu) + H (on 2 Cu). It's to the lowest product found, which is at another bond or site than the path. The path's own is -2.15 eV in r²SCAN+rVV10. The lowest product found is Br (on 4 Cu) + H (on 4 Cu).", "r²SCAN+rVV10": -2.22, "rev-vdW-DF2": -1.75, "RPBE": -1.17}, {"member": "HCl", "note": "Its own record lists a doubt. Its path ends as Cl (on 4 Cu) + H (on 2 Cu). It's to the lowest product found, which is at another bond or site than the path. The path's own is -1.82 eV in r²SCAN+rVV10. The lowest product found is Cl (on 4 Cu) + H (on 4 Cu).", "r²SCAN+rVV10": -1.88, "rev-vdW-DF2": -1.42, "RPBE": -0.85}, {"member": "HF", "note": "Its path ends as F (on 2 Cu) + H (on 2 Cu). It's to the lowest product found, which is at another bond or site than the path. The path's own is -0.75 eV in r²SCAN+rVV10. The lowest product found is F (on 4 Cu) + H (on 4 Cu).", "r²SCAN+rVV10": -0.83, "rev-vdW-DF2": -0.38, "RPBE": 0.04}, {"member": "NF₃", "note": "Its path ends as F (on 2 Cu) + NF₂ (on 3 Cu). It's to the lowest product found, which is at another bond or site than the path. The path's own is -2.63 eV in r²SCAN+rVV10. The lowest product found with no other bond of the gas parted is F (on 3 Cu) + NF₂ (on 2 Cu). At another site the product's fragments didn't hold, but parted further as DFT relaxed them, for a reaction energy of -5.70 eV in r²SCAN+rVV10.", "r²SCAN+rVV10": -3.07, "rev-vdW-DF2": -2.49, "RPBE": -1.67}, {"member": "SF₆", "note": "Its own record lists a doubt. The value isn't for a plain product, since three of the gas's bonds have parted. A separate search gave no usable product with just one of the gas's bonds parted. Its path ends as 2 F (each on 2 Cu) + SF₄ (on 1 Cu), where S65–F70 is stretched by over a fifth, where the SF₄ is held only through its F, with no bond from its S to the surface. It's to the lowest product found, which has other fragments than the path's end. The path's own is -2.65 eV in r²SCAN+rVV10. The lowest product found in which three of the gas's bonds have parted is 2 F (each on 2 Cu) + F (on 3 Cu) + SF₃ (on 3 Cu). DFT also met a lower product, in which more of the gas's bonds have parted, for a reaction energy of -4.46 eV in r²SCAN+rVV10.", "r²SCAN+rVV10": -4.1, "rev-vdW-DF2": -3.47, "RPBE": -2.33}, {"member": "XeF₂", "note": "Its path ends as F (on 2 Cu) + XeF (on 2 Cu).", "r²SCAN+rVV10": -2.58, "rev-vdW-DF2": -2.07, "RPBE": -1.44}], "agreement": {"margin": 0.03, "all methods but RPBE": {"on_each_member's_sign": {"agree": 11, "disagree": 1}, "on_each_pair's_order": {"agree": 64, "disagree": 1, "too_close_to_tell": 1}}, "all methods": {"on_each_member's_sign": {"agree": 8, "disagree": 3, "too_close_to_tell": 1}, "on_each_pair's_order": {"agree": 61, "disagree": 3, "too_close_to_tell": 2}}, "rev-vdW-DF2 against r²SCAN+rVV10": {"on_each_member's_sign": {"agree": 11, "disagree": 1}, "on_each_pair's_order": {"agree": 64, "disagree": 1, "too_close_to_tell": 1}, "mean_difference": 0.545, "mean_absolute_difference_as_percent_of_the_mean_size": 24.3, "mean_absolute_difference_in_changes_between_members_as_percent_of_their_mean_size": 8.1}, "RPBE against r²SCAN+rVV10": {"on_each_member's_sign": {"agree": 8, "disagree": 3, "too_close_to_tell": 1}, "on_each_pair's_order": {"agree": 61, "disagree": 3, "too_close_to_tell": 2}, "mean_difference": 1.32, "mean_absolute_difference_as_percent_of_the_mean_size": 59.0, "mean_absolute_difference_in_changes_between_members_as_percent_of_their_mean_size": 23.2}}}, {"quantity": "the adsorption energy, in eV", "methods_and_checks": ["Plane-wave PAW DFT on slabs in the DFT code, with no zero-point terms. A learned potential proposed the structures, r²SCAN+rVV10 converged them, and any other method is a single point on those. This sort of step hasn't been checked against measurements. Where 17 saddles from the same search were set against experiments, mostly for small molecules on silicon and metals, r²SCAN+rVV10's energy from the gas was off by 0.38 eV on average (70% of their mean size), and too low in 16. In a related check of 14 measured bonds of H, O, Cl and I atoms to metals, r²SCAN+rVV10 overbound by a mean 12% (28% in the four with a halogen), where RPBE erred by 5%. RPBE has no dispersion term, so can put a state that dispersion binds, as it does a large adsorbed molecule, far too high. The methods' agreement is therefore also counted without it."], "members": [{"member": "CF₄", "r²SCAN+rVV10": -0.21, "rev-vdW-DF2": -0.11, "RPBE": 0.18}, {"member": "CHF₃", "r²SCAN+rVV10": -0.24, "rev-vdW-DF2": -0.13, "RPBE": 0.2}, {"member": "CH₃Cl", "r²SCAN+rVV10": -0.52, "rev-vdW-DF2": -0.36, "RPBE": 0.19}, {"member": "CH₃F", "r²SCAN+rVV10": -0.31, "rev-vdW-DF2": -0.18, "RPBE": 0.19}, {"member": "HCl", "note": "Its own record lists a doubt.", "r²SCAN+rVV10": -0.3, "rev-vdW-DF2": -0.19, "RPBE": 0.16}, {"member": "HF", "r²SCAN+rVV10": -0.25, "rev-vdW-DF2": -0.15, "RPBE": 0.03}, {"member": "NF₃", "r²SCAN+rVV10": -0.28, "rev-vdW-DF2": -0.11, "RPBE": 0.36}, {"member": "SF₆", "note": "Its own record lists a doubt.", "r²SCAN+rVV10": -0.27, "rev-vdW-DF2": -0.16, "RPBE": 0.18}], "agreement": {"margin": 0.03, "all methods but RPBE": {"on_each_member's_sign": {"agree": 8, "disagree": 0}, "on_each_pair's_order": {"agree": 14, "disagree": 0, "too_close_to_tell": 14}}, "all methods": {"on_each_member's_sign": {"agree": 0, "disagree": 7, "too_close_to_tell": 1}, "on_each_pair's_order": {"agree": 3, "disagree": 5, "too_close_to_tell": 20}}, "rev-vdW-DF2 against r²SCAN+rVV10": {"on_each_member's_sign": {"agree": 8, "disagree": 0}, "on_each_pair's_order": {"agree": 14, "disagree": 0, "too_close_to_tell": 14}, "mean_difference": 0.124, "mean_absolute_difference_as_percent_of_the_mean_size": 41.6, "mean_absolute_difference_in_changes_between_members_as_percent_of_their_mean_size": 31.7}, "RPBE against r²SCAN+rVV10": {"on_each_member's_sign": {"agree": 0, "disagree": 7, "too_close_to_tell": 1}, "on_each_pair's_order": {"agree": 3, "disagree": 5, "too_close_to_tell": 20}, "mean_difference": 0.484, "mean_absolute_difference_as_percent_of_the_mean_size": 162.6, "mean_absolute_difference_in_changes_between_members_as_percent_of_their_mean_size": 166.0}}}]}